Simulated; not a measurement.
{"formula": "Li3HoSb2", "space_group": "P-3m1", "property": "point defect", "of": {"defect": "interstitial Ho"}, "method": {"name": "r²SCAN supercell at one k-point, searched from several starting structures in PBEsol, corrected for its size, and set against HSE06's band edges, with the 4f electrons of Ho held in the core, as many as Ho³⁺ has", "program": "VASP 6.6.1, with our DFT code for the band edges and the permittivity, and pydefect 0.10.1 for the correction", "known_error": "This sort of defect wasn't checked systematically, but donors' levels deeper than 0.1 eV were 0.4 eV from measured ones on average, and anion vacancies' 0.6 eV; any level at which the 4f shell of Ho gains or loses an electron is missing, and so is any charge that needs one; formation energies were 0.5 eV off for Schottky and Frenkel pairs, nearly all in halides, and a like calculation of neutral oxygen vacancies was 0.8 eV off; those tests had no host whose gap r²SCAN closes."}, "notes": ["Charges from +3 to −1 were calculated, in a supercell of 54 atoms whose images lie 10.6 Å apart. There, at one mean-value k-point, away from Γ, VASP relaxed 14 defect structures with PBEsol, and then, with r²SCAN, the best at each charge that the defect held. A relaxation stops, often at its first step in the second functional, once it is predicted to gain under 4 meV more in the first or 8 meV in the second, and that gain is counted. One that runs out of steps may have up to 50 meV left. The size correction (after Kumagai and Oba) uses a static permittivity of 24 to 27 by axis, from our DFT code's perturbation theory with r²SCAN. That functional gives this crystal next to no gap, so the permittivity is a rough one, from a coarse k-mesh that avoids the points of high symmetry.", "The remaining notes are on the crystal's structure and ground state.", "Ho is calculated as trivalent, with its 4f electrons held in the core, so their moment and levels are left out. Its PAW file is pslibrary's, regenerated with an added f projector that was set by agreement with VASP.", "The ground state's values with spin–orbit coupling are our DFT code's without it, plus the changes that VASP finds in r²SCAN, since our DFT code can't add it with our PAW files that hold 4f electrons in the core."], "caution": "Some of these results are doubtful; see the notes after them.", "values": {"host_band_gap_eV": 0.14, "stable_charges": [3, 2, 1, 0], "transition_levels": [{"charges": "+3/+2", "above_valence_band_eV": 0.08, "below_conduction_band_eV": 0.06, "kind": "shallow donor"}, {"charges": "+2/+1", "above_valence_band_eV": 0.11, "below_conduction_band_eV": 0.03, "kind": "shallow donor"}, {"charges": "+1/0", "above_valence_band_eV": 0.13, "below_conduction_band_eV": 0.01, "kind": "shallow donor"}], "formation_energy_with_fermi_level_at_valence_band_top_eV": {"+3": 1.52, "+2": 1.6, "+1": 1.71, "0": 1.84}, "formation_energy_with_fermi_level_in_mid_gap_eV": 1.73, "growth_for_these_energies": {"favours_the_defect": "most", "chemical_potentials_from_elements_at_0_K_eV": {"Ho": -0.19}, "in_equilibrium_with": ["solid Li₃Sb from the Materials Project", "solid LiHoSb (structure by analogy)"]}, "opposite_growth": {"chemical_potentials_from_elements_at_0_K_eV": {"Ho": -2.78}, "in_equilibrium_with": ["elemental Sb", "solid Li₂Sb from the Materials Project"], "adds_to_formation_energy_eV": 2.58}}, "structure": {"cell": {"a": 4.519, "c": 7.15}, "sites": [["Li", "1a", 0, 0, 0], ["Li", "2d", "1/3", "2/3", 0.1478], ["Ho", "1b", 0, 0, 0.5], ["Sb", "2d", "1/3", "2/3", 0.7469]], "relaxed_in": "r²SCAN", "starting_structure": "a calculated one from the Materials Project"}, "ground_state": {"method": "r²SCAN", "program": "our DFT code", "energy_above_hull_meV_per_atom": 0, "magnetic_order_without_4f_moments": "none"}, "notes_on_the_results": {"notes": ["Aligned by the mean electrostatic potential, HSE06's valence-band top lies 0.13 eV below r²SCAN's, and its conduction-band bottom 0.01 eV below r²SCAN's, whose gap is 0.02 eV with the supercell's settings. Since its bands meet or nearly do, r²SCAN's edges needn't be the same states as HSE06's, so whatever rests on them is rough. Spin–orbit coupling is left out, and may narrow that gap by up to a few tenths of an eV. The 4f electrons of Ho are held in the core, so any band edge, level or trapping that they would bring is left out. Unless it is said below, a deep level stays put while those edges move, so its depth changes by that edge's shift.", "The level (+3/+2) is shallow: no deeper state of its electron was found by a search that began in PBEsol, and a hydrogen-like model with a calculated band mass of 0.32 free-electron masses binds it by roughly 0.062 eV. The level (+2/+1) is shallow: no deeper state of its electron was found by a search that began in PBEsol, and a hydrogen-like model with a calculated band mass of 0.32 free-electron masses binds it by roughly 0.028 eV. The level (+1/0) is shallow: no deeper state of its electron was found by a search that began in PBEsol, and a hydrogen-like model with a calculated band mass of 0.32 free-electron masses binds it by under 0.01 eV.", "At a charge of +3, it has 6 Li at 2.96 to 3.00 Å, 6 Sb at 3.13 to 3.25 Å and 2 Ho at 3.71 Å, and one Li atom has moved 3.8 Å away from it.", "From its element at 0 K, whatever else that would form, it costs 0.19 eV less.", "These further numbers aren't settled. A state at a charge of +2 isn't counted, since some of the charge is in a band. If it is counted, then by r²SCAN's own states, at +3, +2 and +1, (+3/+2) lies 0.13 eV inside the valence band, and the charge is +2 throughout the gap. A carrier in a wide orbital is counted from its band edge there, and moves with it from r²SCAN to HSE06. The energy of so spread an electron depends on the cell. At its one k-point, the perfect crystal's lowest empty level lies 0.27 eV above the conduction-band bottom. The formation energy in mid-gap is then 1.53 eV, under the conditions of growth that favour the defect most.", "The level (+3/+2) lies so near the valence-band top that the charge +3 may not be stable. The level (+2/+1) lies so near the valence-band top that the charge +2 may not be stable. Only its likeliest places were calculated, so a lower one may have been missed. At a charge of +3 it has pushed one Li so far that it may have taken that atom's site, and left that atom as the interstitial. The two may then cost less apart. With so narrow a gap in r²SCAN the bands are far from parabolic, so the band mass is rough, and so is a shallow level's depth. Only the nearest neighbours are listed, so longer bonds may be left out.", "The remaining notes are on the crystal's structure and ground state.", "The ground state's bands, in r²SCAN, touch or overlap only slightly, and that functional can close a real gap."]}, "run_times": {"this_property": ["Our DFT code, r²SCAN single point, 2 runs (6 atoms): 8 s (100 k-points) and 14 s (384 k-points) on 4 vCPUs (Intel Xeon).", "Our DFT code, HSE06 single point with band energies (6 atoms, 144 k-points, bands at 3 k-points): 39 s on 16 vCPUs (Intel Xeon).", "Our DFT code, r²SCAN single point with band energies (6 atoms, 196 k-points, bands at 4 k-points): 10 s on 4 vCPUs (Intel Xeon).", "Our DFT code, r²SCAN DFPT permittivity and Born charges with their ground state (6 atoms, 75 k-points): 3.1 min on 4 vCPUs (Intel Xeon).", "Our DFT code, r²SCAN DFPT Γ-point phonons with their ground state (6 atoms, 75 k-points): 7.6 min on 4 vCPUs (Intel Xeon).", "pydefect, finite-size charge corrections, 17 runs: 2 s each on 4 vCPUs (Intel Xeon), summing to 34 s.", "Its runs, timed or not, include those on the perfect crystal, and any on an element, but not those behind its hull of competing phases."]}}